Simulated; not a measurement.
{"material": "amorphous Ga₀.₆Al₀.₄O₁.₅ on monolayer MoTe₂", "family": "amorphous insulators on monolayer channels", "design": {"channel": "MoTe2", "host": "Ga", "guest": "Al", "share": 0.4, "nitrogen": 0}, "what": "one periodic stack of amorphous Ga₀.₆Al₀.₄O₁.₅ and monolayer MoTe₂, with two interfaces", "formula": "Al27Ga41Mo12H8O106Te24", "method": "A stack is periodic, with one perfect trigonal prismatic sheet of 12 formula units between the two faces of a film of the insulator. The film was melted and quenched alone by the learned potential PET-MAD, with every mass set to 25 u, and four hydrogens on each face, which extra anions balance (two H₂O in an oxide). Restraints kept it within 21 Å, the anions apart, and each hydrogen on an anion near its face. That potential, with D3's dispersion, laid the sheet on the film and set the stack's height. Then r²SCAN+rVV10 relaxed its atoms for up to about eight steps at Γ, and r²SCAN at one other k-point lined up the sheet and the film's middle by the potentials at their atoms. The insulator's edges are medians over 6 cells of the glass alone, which PET-MAD quenched and r²SCAN relaxed. They are from PBE0 with 1/ε∞ of exact exchange, in one snapshot of PET-MAD's zero-point and 300 K vibrations. The sheet is cut from the 2H crystal, as r²SCAN+rVV10 relaxes that. Its edges are the free sheet's in HSE06, each moved as spin–orbit coupling moves r²SCAN's. The code is our DFT code, but for the crystal, the spin–orbit shifts and the glass's ε∞, which are VASP's.", "check_against_measurements": {"summary": "This method failed its check, against 20 barriers for holes by photoemission on MoS₂ and WS₂ of one or more layers. A change of insulator was 1.31 eV off (root mean square), where 0.5 was allowed and predicting no change gives 1.28. The values were 1.0 eV off, and the worst, one each of TiO₂ and ZnO, 2.5 eV. Three changes of channel on silica were 0.95 eV off, against 0.57. Six conduction edges by internal photoemission were from 0.4 eV too low to 1.4 eV too high. These figures are from before hydrogen was tethered to the anions in the melt. The channel's gap, which the barrier for electrons subtracts, is unchecked, as are the density, the permittivity and the bonds.", "properties": {}}, "caveats": ["The barriers rest on the dipoles of the film's faces, which the potential and the assumed amount of hydrogen set, and the standard errors leave that out. The potential feels no long-range field, and nothing keeps a film unpolarised. So a stack's barriers are for the film's middle, between faces whose own can differ by 2 eV. An insulator that is grown on a sheet may meet it quite differently, and its screening of the sheet's gap isn't included.", "A stack has a gap if r²SCAN gives it over 0.3 eV at its one k-point. The others are averaged in, and the mean is unsound if they are the majority.", "By our own rule, a cell is partly crystallised if its cations' strongest Bragg peak is over half a perfect crystal's. Glassy ones have 0.15 to 0.4 of it, and some lie between.", "The hybrid's gaps of these glasses can miss those of real films by about 2 eV either way. Silica's is 9.9 eV against a measured 8.9 (Afanas'ev and Stesmans, 2000).", "The quick quench leaves defects in some films, such as molecules of water, or silicon with under four anions."], "this_stack": {"electron_barrier_ev": 0.348, "hole_barrier_ev": 3.662, "r2scan_gap_at_one_k_point_ev": 1.521}, "mean_of_all_stacks": {"electron_barrier_ev": 0.265, "hole_barrier_ev": 3.745, "percent_with_a_gap": 100.0}, "partly_crystallised": false, "strongest_bragg_peak_of_the_cations": 0.219, "closest_pair_across_without_hydrogen": {"atoms": "Te–O", "angstrom": 3.12}, "hydrogens_on_no_anion": 0, "oxygens_with_two_or_more_hydrogens": 1, "quench_ps": 15.3, "structure_from_learned_potential": {"lattice_angstrom": [[12.271, 0.0, 0.0], [-6.135, 10.627, 0.0], [0.0, 0.0, 26.594]], "sites_fractional": [["Mo", 0.1603, 0.6639, 0.0602], ["Te", 0.8292, 0.3302, 0.9913], ["Te", 0.8272, 0.3319, 0.1267], ["Mo", 0.3282, 0.998, 0.0599], ["Te", 0.996, 0.6655, 0.9919], ["Te", 0.9935, 0.6629, 0.1273], ["Mo", 0.1618, 0.1642, 0.0613], ["Te", 0.8294, 0.8317, 0.9928], ["Te", 0.8286, 0.8305, 0.128], ["Mo", 0.3289, 0.4977, 0.0609], ["Te", 0.9941, 0.1617, 0.9939], ["Te", 0.994, 0.1646, 0.1285], ["Mo", 0.4962, 0.8309, 0.0598], ["Te", 0.162, 0.4986, 0.994], ["Te", 0.1609, 0.4973, 0.1279], ["Mo", 0.4943, 0.3312, 0.0602], ["Te", 0.1621, 0.9986, 0.9929], ["Te", 0.1628, 0.9978, 0.1285], ["Mo", 0.662, 0.6641, 0.0602], ["Te", 0.3264, 0.33, 0.9928], ["Te", 0.3292, 0.3313, 0.1287], ["Mo", 0.8275, 0.9971, 0.0611], ["Te", 0.495, 0.6629, 0.9922], ["Te", 0.4962, 0.6651, 0.1279], ["Mo", 0.6621, 0.1641, 0.0593], ["Te", 0.3275, 0.8307, 0.9928], ["Te", 0.3282, 0.83, 0.1265], ["Mo", 0.8282, 0.4976, 0.0589], ["Te", 0.4943, 0.1648, 0.9925], ["Te", 0.4956, 0.1642, 0.1266], ["Mo", 0.9962, 0.8316, 0.0605], ["Te", 0.6598, 0.4967, 0.9924], ["Te", 0.6622, 0.4969, 0.1274], ["Mo", 0.994, 0.3303, 0.0605], ["Te", 0.6631, 0.9969, 0.9923], ["Te", 0.6605, 0.9982, 0.1278], ["O", 0.5697, 0.3542, 0.4557], ["O", 0.5222, 0.1849, 0.2425], ["O", 0.9597, 0.0971, 0.5426], ["O", 0.8486, 0.4557, 0.6253], ["O", 0.8924, 0.2173, 0.4588], ["O", 0.3041, 0.0601, 0.2984], ["O", 0.987, 0.3632, 0.532], ["O", 0.0582, 0.361, 0.7981], ["O", 0.8858, 0.6864, 0.6429], ["O", 0.9527, 0.3976, 0.3291], ["Ga", 0.4173, 0.3865, 0.3372], ["O", 0.522, 0.0959, 0.5829], ["O", 0.5031, 0.3557, 0.7606], ["Al", 0.4966, 0.5063, 0.5734], ["Ga", 0.0999, 0.0581, 0.8235], ["O", 0.5948, 0.0036, 0.7007], ["O", 0.3031, 0.2146, 0.6984], ["O", 0.3141, 0.0767, 0.6024], ["Ga", 0.7981, 0.6819, 0.3668], ["Al", 0.0094, 0.9912, 0.5348], ["O", 0.1714, 0.7591, 0.6466], ["O", 0.946, 0.0411, 0.7953], ["O", 0.6718, 0.5489, 0.7986], ["O", 0.8001, 0.0763, 0.3671], ["Al", 0.9066, 0.5795, 0.843], ["Ga", 0.6848, 0.449, 0.5129], ["O", 0.0512, 0.9699, 0.882], ["O", 0.663, 0.2516, 0.755], ["Al", 0.9027, 0.1911, 0.5251], ["O", 0.0254, 0.6877, 0.7249], ["Ga", 0.2745, 0.1049, 0.4723], ["O", 0.5402, 0.2851, 0.6588], ["Ga", 0.994, 0.1996, 0.7709], ["Al", 0.9753, 0.7505, 0.5167], ["Ga", 0.5525, 0.7602, 0.6241], ["O", 0.3087, 0.812, 0.4505], ["O", 0.2257, 0.3842, 0.5372], ["O", 0.0197, 0.0948, 0.4198], ["O", 0.2651, 0.2409, 0.3551], ["Al", 0.8692, 0.0853, 0.4236], ["O", 0.8551, 0.7997, 0.7434], ["Ga", 0.8366, 0.319, 0.7685], ["Ga", 0.4245, 0.0181, 0.2984], ["O", 0.7234, 0.7876, 0.5398], ["O", 0.0198, 0.3317, 0.6379], ["O", 0.0798, 0.3175, 0.8926], ["O", 0.2731, 0.5276, 0.8634], ["Ga", 0.458, 0.415, 0.4548], ["O", 0.4273, 0.7121, 0.7747], ["Ga", 0.1709, 0.4788, 0.6543], ["Al", 0.7054, 0.6846, 0.4874], ["O", 0.6381, 0.5477, 0.6059], ["Ga", 0.6739, 0.1064, 0.3709], ["Al", 0.5617, 0.0898, 0.7465], ["O", 0.1861, 0.2252, 0.8113], ["O", 0.7438, 0.1043, 0.5404], ["O", 0.8751, 0.0371, 0.6619], ["Al", 0.5542, 0.6515, 0.3837], ["O", 0.4197, 0.0919, 0.7388], ["O", 0.5956, 0.0801, 0.3094], ["O", 0.4715, 0.7567, 0.6832], ["Ga", 0.8875, 0.5739, 0.4325], ["O", 0.9137, 0.4164, 0.7102], ["O", 0.3023, 0.2682, 0.4563], ["O", 0.846, 0.1783, 0.7429], ["O", 0.4529, 0.8123, 0.8738], ["O", 0.3524, 0.9847, 0.8434], ["Al", 0.5325, 0.856, 0.7407], ["Al", 0.8174, 0.4052, 0.3381], ["O", 0.533, 0.3313, 0.3486], ["Ga", 0.6879, 0.6432, 0.8529], ["Al", 0.6526, 0.0804, 0.5942], ["O", 0.0981, 0.9293, 0.6761], ["O", 0.175, 0.0971, 0.5258], ["O", 0.459, 0.4055, 0.2711], ["O", 0.9367, 0.8351, 0.365], ["O", 0.7971, 0.1843, 0.2273], ["Ga", 0.3839, 0.6016, 0.718], ["Ga", 0.2114, 0.3822, 0.8283], ["O", 0.7287, 0.4995, 0.7016], ["O", 0.6164, 0.9193, 0.5958], ["O", 0.8455, 0.5498, 0.3644], ["O", 0.522, 0.8324, 0.4986], ["O", 0.6531, 0.6497, 0.3387], ["O", 0.4914, 0.755, 0.3791], ["Al", 0.2613, 0.3262, 0.7198], ["O", 0.7767, 0.639, 0.4369], ["Al", 0.8161, 0.893, 0.7847], ["O", 0.7591, 0.9611, 0.4623], ["Al", 0.4818, 0.9667, 0.8493], ["Al", 0.5706, 0.273, 0.4013], ["O", 0.5201, 0.5907, 0.8418], ["O", 0.7121, 0.2766, 0.3834], ["O", 0.2189, 0.6098, 0.4976], ["Al", 0.1829, 0.719, 0.7094], ["Al", 0.8799, 0.3417, 0.6504], ["Ga", 0.595, 0.8641, 0.4341], ["Ga", 0.4124, 0.6592, 0.8391], ["O", 0.3487, 0.7067, 0.2858], ["O", 0.809, 0.4368, 0.4774], ["Ga", 0.7632, 0.0714, 0.6892], ["O", 0.4041, 0.3329, 0.5746], ["O", 0.8378, 0.2543, 0.8369], ["Ga", 0.2315, 0.2513, 0.56], ["Ga", 0.9926, 0.386, 0.8604], ["O", 0.7036, 0.7697, 0.6471], ["Ga", 0.9356, 0.812, 0.868], ["O", 0.1893, 0.0127, 0.4147], ["O", 0.3877, 0.9, 0.2453], ["Ga", 0.0809, 0.4588, 0.3718], ["Ga", 0.2895, 0.9627, 0.7809], ["Al", 0.1863, 0.7079, 0.5883], ["Al", 0.1559, 0.6609, 0.4439], ["Al", 0.511, 0.5031, 0.7795], ["Al", 0.4025, 0.9689, 0.4233], ["Ga", 0.8964, 0.5628, 0.6863], ["O", 0.0134, 0.4997, 0.4301], ["Ga", 0.9124, 0.372, 0.4719], ["O", 0.7268, 0.3661, 0.2824], ["O", 0.2849, 0.8332, 0.7484], ["O", 0.0972, 0.2347, 0.7156], ["O", 0.7884, 0.8165, 0.8439], ["O", 0.0779, 0.743, 0.5613], ["O", 0.6226, 0.7205, 0.4411], ["Ga", 0.2092, 0.0819, 0.6534], ["O", 0.8077, 0.6354, 0.5288], ["Al", 0.7003, 0.7363, 0.711], ["Ga", 0.7815, 0.7197, 0.5971], ["O", 0.605, 0.09, 0.8831], ["O", 0.5588, 0.5246, 0.5072], ["O", 0.144, 0.1703, 0.6187], ["O", 0.9901, 0.5253, 0.8776], ["Ga", 0.5538, 0.3297, 0.2765], ["O", 0.2991, 0.4501, 0.6747], ["Al", 0.0065, 0.8094, 0.7538], ["O", 0.1341, 0.961, 0.7773], ["O", 0.0351, 0.7011, 0.4622], ["O", 0.8222, 0.6383, 0.8869], ["O", 0.1979, 0.6342, 0.3805], ["O", 0.1738, 0.5591, 0.594], ["Ga", 0.6813, 0.4214, 0.7637], ["Ga", 0.0448, 0.8089, 0.6262], ["O", 0.9799, 0.7357, 0.8166], ["O", 0.2115, 0.5911, 0.7058], ["O", 0.8287, 0.4591, 0.7985], ["O", 0.3656, 0.0311, 0.4917], ["O", 0.3299, 0.8218, 0.5602], ["O", 0.5512, 0.6041, 0.7264], ["Ga", 0.4779, 0.2285, 0.5946], ["Ga", 0.3655, 0.9872, 0.5587], ["Al", 0.154, 0.4717, 0.5376], ["O", 0.5446, 0.9713, 0.7896], ["O", 0.6353, 0.3464, 0.5671], ["O", 0.6866, 0.8621, 0.7467], ["O", 0.758, 0.1863, 0.64], ["Ga", 0.6759, 0.2008, 0.2576], ["O", 0.337, 0.441, 0.77], ["O", 0.9632, 0.8625, 0.5763], ["O", 0.1538, 0.3822, 0.4021], ["Al", 0.3612, 0.7635, 0.5041], ["O", 0.365, 0.9066, 0.3573], ["Ga", 0.0132, 0.9343, 0.4165], ["Ga", 0.6876, 0.9197, 0.5308], ["O", 0.4581, 0.6215, 0.5861], ["O", 0.9792, 0.8842, 0.4833], ["Ga", 0.349, 0.75, 0.3534], ["Ga", 0.6838, 0.4361, 0.6331], ["Ga", 0.0188, 0.1798, 0.6525], ["O", 0.43, 0.1234, 0.4021], ["Ga", 0.1705, 0.2489, 0.4086], ["Al", 0.4515, 0.2385, 0.7151], ["O", 0.5634, 0.0015, 0.421], ["O", 0.4438, 0.488, 0.3949], ["Ga", 0.2899, 0.103, 0.3598], ["H", 0.3148, 0.8887, 0.2271], ["H", 0.417, 0.6917, 0.2785], ["H", 0.8654, 0.2109, 0.251], ["H", 0.3684, 0.8082, 0.2603], ["H", 0.1396, 0.3813, 0.9151], ["H", 0.7571, 0.2064, 0.8547], ["H", 0.579, 0.1408, 0.9012], ["H", 0.4114, 0.7923, 0.9062]]}, "structure_after_r2scan": {"lattice_angstrom": [[12.271, 0.0, 0.0], [-6.135, 10.627, 0.0], [0.0, 0.0, 26.594]], "sites_fractional": [["Mo", 0.1258, 0.6454, 0.0621], ["Te", 0.7951, 0.3128, 0.9938], ["Te", 0.7921, 0.3149, 0.1282], ["Mo", 0.2941, 0.9813, 0.0609], ["Te", 0.9636, 0.6491, 0.9939], ["Te", 0.9595, 0.6456, 0.1296], ["Mo", 0.1271, 0.1464, 0.0623], ["Te", 0.7956, 0.814, 0.9951], ["Te", 0.7947, 0.8121, 0.1299], ["Mo", 0.2951, 0.4808, 0.0627], ["Te", 0.9591, 0.1441, 0.9949], ["Te", 0.9613, 0.1464, 0.1307], ["Mo", 0.4631, 0.8133, 0.0623], ["Te", 0.1275, 0.4802, 0.9961], ["Te", 0.1268, 0.4792, 0.1303], ["Mo", 0.461, 0.3139, 0.0611], ["Te", 0.1283, 0.9815, 0.9943], ["Te", 0.129, 0.9807, 0.1299], ["Mo", 0.6273, 0.6454, 0.062], ["Te", 0.2929, 0.3137, 0.9944], ["Te", 0.2952, 0.3133, 0.1299], ["Mo", 0.7942, 0.9799, 0.0631], ["Te", 0.461, 0.6461, 0.9944], ["Te", 0.4622, 0.6468, 0.1303], ["Mo", 0.6265, 0.1454, 0.0611], ["Te", 0.2949, 0.8126, 0.9946], ["Te", 0.2934, 0.8137, 0.1277], ["Mo", 0.7942, 0.4819, 0.0604], ["Te", 0.4607, 0.1471, 0.9934], ["Te", 0.4595, 0.1462, 0.1282], ["Mo", 0.9631, 0.814, 0.0622], ["Te", 0.6265, 0.4803, 0.9931], ["Te", 0.6275, 0.4784, 0.1292], ["Mo", 0.9602, 0.3116, 0.0626], ["Te", 0.6293, 0.9787, 0.9945], ["Te", 0.6273, 0.981, 0.1303], ["O", 0.579, 0.3591, 0.4555], ["O", 0.5339, 0.1854, 0.2428], ["O", 0.9717, 0.1049, 0.5407], ["O", 0.8547, 0.4603, 0.6256], ["O", 0.899, 0.221, 0.4587], ["O", 0.3173, 0.0677, 0.298], ["O", 0.9957, 0.3684, 0.5312], ["O", 0.0588, 0.3634, 0.7982], ["O", 0.8933, 0.6919, 0.6425], ["O", 0.962, 0.4019, 0.3297], ["Ga", 0.4279, 0.3896, 0.337], ["O", 0.5317, 0.1012, 0.5816], ["O", 0.5076, 0.3586, 0.76], ["Al", 0.5035, 0.5109, 0.5724], ["Ga", 0.1, 0.0571, 0.8234], ["O", 0.6012, 0.0068, 0.7007], ["O", 0.3105, 0.221, 0.697], ["O", 0.3247, 0.0845, 0.6008], ["Ga", 0.8062, 0.6853, 0.3662], ["Al", 0.0178, 0.996, 0.5339], ["O", 0.1713, 0.7566, 0.6468], ["O", 0.9477, 0.0406, 0.7944], ["O", 0.674, 0.5511, 0.7986], ["O", 0.8096, 0.0794, 0.3672], ["Al", 0.9057, 0.5774, 0.8461], ["Ga", 0.6949, 0.455, 0.5124], ["O", 0.0514, 0.969, 0.8816], ["O", 0.6698, 0.2556, 0.7535], ["Al", 0.9109, 0.1966, 0.5251], ["O", 0.0301, 0.6916, 0.7261], ["Ga", 0.284, 0.1089, 0.4719], ["O", 0.5468, 0.2907, 0.6578], ["Ga", 0.0024, 0.2024, 0.7712], ["Al", 0.9827, 0.7561, 0.5161], ["Ga", 0.5579, 0.7632, 0.6245], ["O", 0.3178, 0.8176, 0.4498], ["O", 0.236, 0.3916, 0.5346], ["O", 0.0294, 0.0999, 0.4193], ["O", 0.2753, 0.245, 0.3551], ["Al", 0.8786, 0.0895, 0.4239], ["O", 0.8572, 0.7983, 0.7448], ["Ga", 0.8435, 0.3228, 0.7692], ["Ga", 0.4377, 0.026, 0.2952], ["O", 0.731, 0.7918, 0.5396], ["O", 0.025, 0.3367, 0.6376], ["O", 0.0823, 0.3143, 0.8906], ["O", 0.2739, 0.5315, 0.8624], ["Ga", 0.467, 0.4192, 0.4546], ["O", 0.4321, 0.7159, 0.7749], ["Ga", 0.1761, 0.4831, 0.654], ["Al", 0.7131, 0.6887, 0.4872], ["O", 0.6452, 0.5528, 0.605], ["Ga", 0.6845, 0.1114, 0.3711], ["Al", 0.5671, 0.0935, 0.7462], ["O", 0.1805, 0.2248, 0.8103], ["O", 0.7529, 0.1078, 0.5411], ["O", 0.8798, 0.0425, 0.6591], ["Al", 0.562, 0.6558, 0.3836], ["O", 0.4254, 0.096, 0.7374], ["O", 0.6075, 0.0878, 0.3103], ["O", 0.4759, 0.7598, 0.683], ["Ga", 0.8963, 0.5789, 0.4319], ["O", 0.9191, 0.4213, 0.7105], ["O", 0.3115, 0.2723, 0.4562], ["O", 0.8544, 0.1827, 0.7427], ["O", 0.4523, 0.8163, 0.8738], ["O", 0.3549, 0.9896, 0.8414], ["Al", 0.5371, 0.8592, 0.7407], ["Al", 0.8269, 0.4094, 0.3378], ["O", 0.5424, 0.3334, 0.3485], ["Ga", 0.6868, 0.642, 0.8539], ["Al", 0.6605, 0.0839, 0.5946], ["O", 0.1093, 0.9399, 0.672], ["O", 0.1833, 0.1012, 0.5249], ["O", 0.4705, 0.4085, 0.2711], ["O", 0.9457, 0.8383, 0.3648], ["O", 0.8065, 0.1804, 0.228], ["Ga", 0.3883, 0.6049, 0.7185], ["Ga", 0.2113, 0.3842, 0.8294], ["O", 0.735, 0.5056, 0.7017], ["O", 0.6221, 0.9221, 0.5957], ["O", 0.854, 0.5544, 0.3638], ["O", 0.5298, 0.837, 0.4983], ["O", 0.6616, 0.6551, 0.3386], ["O", 0.4982, 0.7581, 0.3794], ["Al", 0.2669, 0.331, 0.7185], ["O", 0.7849, 0.6436, 0.4364], ["Al", 0.8175, 0.8929, 0.7856], ["O", 0.7678, 0.9655, 0.4625], ["Al", 0.4838, 0.9709, 0.8489], ["Al", 0.5808, 0.277, 0.4015], ["O", 0.5206, 0.5919, 0.8413], ["O", 0.7235, 0.2823, 0.3842], ["O", 0.227, 0.6157, 0.4971], ["Al", 0.1865, 0.7211, 0.7098], ["Al", 0.8852, 0.346, 0.651], ["Ga", 0.6038, 0.8681, 0.434], ["Ga", 0.4148, 0.663, 0.8397], ["O", 0.356, 0.7065, 0.2852], ["O", 0.819, 0.4428, 0.4772], ["Ga", 0.7702, 0.0757, 0.6898], ["O", 0.412, 0.3379, 0.573], ["O", 0.8378, 0.2545, 0.8372], ["Ga", 0.2393, 0.2573, 0.5578], ["Ga", 0.992, 0.3839, 0.862], ["O", 0.7093, 0.7728, 0.6477], ["Ga", 0.9334, 0.8106, 0.8707], ["O", 0.1987, 0.0174, 0.414], ["O", 0.412, 0.9066, 0.2444], ["Ga", 0.0914, 0.4649, 0.3716], ["Ga", 0.2926, 0.966, 0.7789], ["Al", 0.1925, 0.7123, 0.5881], ["Al", 0.1648, 0.6672, 0.4431], ["Al", 0.513, 0.5046, 0.7797], ["Al", 0.4123, 0.9723, 0.4215], ["Ga", 0.9027, 0.5677, 0.6864], ["O", 0.0228, 0.505, 0.4296], ["Ga", 0.9209, 0.3766, 0.4708], ["O", 0.7363, 0.3691, 0.2822], ["O", 0.2923, 0.8383, 0.7465], ["O", 0.1029, 0.2385, 0.7145], ["O", 0.7884, 0.8155, 0.8443], ["O", 0.0875, 0.751, 0.5602], ["O", 0.6314, 0.7251, 0.4408], ["Ga", 0.2191, 0.0919, 0.6506], ["O", 0.8153, 0.6396, 0.528], ["Al", 0.7042, 0.7364, 0.7115], ["Ga", 0.7884, 0.7251, 0.5973], ["O", 0.6068, 0.0986, 0.8808], ["O", 0.5671, 0.5297, 0.5066], ["O", 0.1528, 0.1805, 0.6171], ["O", 0.9883, 0.5217, 0.8799], ["Ga", 0.5635, 0.3307, 0.276], ["O", 0.3052, 0.4552, 0.6737], ["Al", 0.0049, 0.8037, 0.7586], ["O", 0.134, 0.9587, 0.7769], ["O", 0.0435, 0.7068, 0.4614], ["O", 0.8193, 0.6367, 0.8882], ["O", 0.2075, 0.6399, 0.3801], ["O", 0.181, 0.5638, 0.5934], ["Ga", 0.6864, 0.4252, 0.7637], ["Ga", 0.052, 0.8149, 0.6254], ["O", 0.981, 0.7337, 0.8199], ["O", 0.2159, 0.5938, 0.706], ["O", 0.8324, 0.4618, 0.7991], ["O", 0.374, 0.035, 0.4916], ["O", 0.3373, 0.8262, 0.5604], ["O", 0.554, 0.6058, 0.7264], ["Ga", 0.4878, 0.2342, 0.5932], ["Ga", 0.3742, 0.992, 0.5584], ["Al", 0.1624, 0.4775, 0.5369], ["O", 0.5481, 0.9742, 0.7893], ["O", 0.6444, 0.3524, 0.5664], ["O", 0.6904, 0.8633, 0.7464], ["O", 0.7633, 0.1909, 0.6405], ["Ga", 0.69, 0.205, 0.2571], ["O", 0.3395, 0.4422, 0.7696], ["O", 0.9688, 0.8661, 0.5749], ["O", 0.1642, 0.3871, 0.4013], ["Al", 0.3691, 0.7689, 0.5039], ["O", 0.3758, 0.9121, 0.3556], ["Ga", 0.023, 0.9393, 0.4156], ["Ga", 0.695, 0.9236, 0.531], ["O", 0.4654, 0.6263, 0.5852], ["O", 0.9875, 0.8894, 0.4823], ["Ga", 0.358, 0.755, 0.3516], ["Ga", 0.6907, 0.442, 0.633], ["Ga", 0.0252, 0.1846, 0.6516], ["O", 0.4397, 0.1275, 0.4026], ["Ga", 0.1807, 0.2537, 0.4082], ["Al", 0.4579, 0.243, 0.7142], ["O", 0.5731, 0.0055, 0.4208], ["O", 0.4535, 0.4916, 0.3945], ["Ga", 0.3015, 0.1076, 0.3595], ["H", 0.3595, 0.8993, 0.2157], ["H", 0.4192, 0.6844, 0.2775], ["H", 0.8658, 0.1845, 0.2532], ["H", 0.3851, 0.8148, 0.258], ["H", 0.1314, 0.3645, 0.9189], ["H", 0.7561, 0.2071, 0.855], ["H", 0.5803, 0.1464, 0.9009], ["H", 0.4107, 0.7963, 0.9063]]}, "definitions": "The barrier for holes is the channel's valence edge less the insulator's, and that for electrons is the insulator's conduction edge less the channel's. By our own rule, the glass's valence edge passes over one filled level for every 20 anions, which in oxides usually puts it 0.2 to 0.7 eV under the highest, and with nitrogen can put it further. Its conduction edge passes over up to as many empty levels that are spread over fewer than ten atoms.", "run_times": ["r²SCAN and HSE06 on the channel in our DFT code, 2 runs (3 to 12 atoms): 17 to 235 s each on 16 vCPUs (AMD EPYC, Intel Xeon).", "melt, quench and vibrations of the glass with PET-MAD, 6 runs (125 atoms): 1,431 to 3,516 s each on 4 vCPUs (AMD EPYC, Intel Xeon).", "r²SCAN relaxation of the glass in our DFT code, 6 runs (125 atoms): 185 to 654 s each on 16 vCPUs (AMD EPYC, Intel Xeon).", "levels of the glass in our DFT code, once with HSE06 and twice with dielectric-dependent PBE0, 6 runs (125 atoms): 289 to 630 s each on 16 vCPUs (AMD EPYC, Intel Xeon).", "melt and quench of the film with PET-MAD, 16 runs (182 atoms): 1,512 to 4,133 s each on 4 vCPUs (AMD EPYC, Intel Xeon).", "relaxation of the sheet on the film with PET-MAD and D3, 16 runs (218 atoms): 268 to 1,009 s each on 4 vCPUs (AMD EPYC, Intel Xeon).", "r²SCAN+rVV10 relaxation of the stack in our DFT code, 16 runs (218 atoms): 98 to 189 s each on 16 vCPUs (AMD EPYC, Intel Xeon)."]}